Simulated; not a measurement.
{"formula": "C15H16N2O5", "space_group": "P2_1", "property": "relaxed structure and formation energy", "method": {"name": "r²SCAN+rVV10", "program": "dft", "known_error": "On molecular and organic crystals with hydrogen in our tests, none with a Hubbard U, it put 14 formation energies 0.1 eV per atom below their measured enthalpies, and made volumes 5% too small, on average. Its competing phases and elements may have used any of our builds. Put on one zero, their energies agreed within 0.13 meV per atom in nine of ten, but about one magnetic run in fifty ended in another state."}, "notes": ["The hull is built from a list of measured and predicted phases of these elements, in the same method. Most of those were relaxed by a learned potential and then loosely by DFT, which in a few left the potential's cell as it was.", "The formation energy leaves out zero-point energy, which matters with so much hydrogen, and in our tests those of compounds rich in N–H bonds lay 0.06 to 0.19 eV per atom below their measured enthalpies.", "The cohesive energy is relative to free atoms, and not to free molecules.", "An organic compound can lie far above the hull and still keep, since its bonds change only over high barriers.", "The groups are judged by their atoms' distances, and leave out bonds to metals.", "A label such as C1 counts that element's sites, in the structure's order.", "The formation energy is relative to graphite, H₂ molecules, O₂ molecules and N₂ molecules.", "Our list of phases has no other structure of this formula, so none was compared.", "In a crystal of molecules, the gap in r²SCAN+rVV10 was typically 35 to 45% narrower than by G₀W₀ in our tests."], "structure": {"cell": {"a": 5.797, "b": 6.66, "c": 17.794, "beta": 95.37}, "sites": [["C", "2a", -0.0024, 0, 0.1625], ["C", "2a", 0.1118, 0.6051, 0.7163], ["C", "2a", 0.1067, 0.0524, 0.3176], ["C", "2a", 0.122, 0.898, 0.449], ["C", "2a", 0.1254, 0.32, 0.5666], ["C", "2a", 0.1663, 0.5783, 0.7934], ["C", "2a", 0.1631, 0.0844, 0.4009], ["C", "2a", 0.2152, 0.9455, 0.1957], ["C", "2a", 0.2618, 0.0636, 0.8584], ["C", "2a", 0.2692, 0.9712, 0.273], ["C", "2a", 0.288, 0.075, 0.7823], ["C", "2a", 0.3254, 0.4342, 0.1946], ["C", "2a", 0.3496, 0.4259, 0.1181], ["C", "2a", 0.4422, 0.9888, 0.9074], ["C", "2a", 0.4933, 0.007, 0.7555], ["H", "2a", 0.0429, 0.4834, 0.8977], ["H", "2a", 0.0548, 0.2048, 0.42], ["H", "2a", 0.1047, 0.114, 0.8807], ["H", "2a", 0.1531, 0.9378, 0.5086], ["H", "2a", 0.1501, 0.1352, 0.7434], ["H", "2a", 0.1681, 0.3824, 0.2167], ["H", "2a", 0.2381, 0.6708, 0.6822], ["H", "2a", 0.2123, 0.3686, 0.0785], ["H", "2a", 0.2593, 0.6803, 0.3808], ["H", "2a", 0.2748, 0.6176, 0.4719], ["H", "2a", 0.3356, 0.6208, 0.8195], ["H", "2a", 0.3437, 0.131, 0.4132], ["H", "2a", 0.3439, 0.888, 0.1608], ["H", "2a", 0.3814, 0.0652, 0.6522], ["H", "2a", 0.442, 0.9343, 0.2982], ["H", "2a", 0.4574, 0.7953, 0.4415], ["O", "2a", 0.1528, 0.1569, 0.6012], ["O", "2a", 0.2124, 0.9987, 0.0058], ["O", "2a", 0.2841, 0.4272, 0.5434], ["O", "2a", 0.4204, 0.444, 0.9681], ["O", "2a", 0.4777, 0.5091, 0.3191], ["N", "2a", 0.2887, 0.7363, 0.4345], ["N", "2a", 0.4093, 0.9765, 0.9868]], "relaxed_in": "r²SCAN+rVV10", "before_relaxation": {"source": "a measured one from the Crystallography Open Database", "space_group": "P2_1", "cell": {"a": 5.833, "b": 7.01, "c": 17.875, "beta": 94.59}, "sites": [["C", "2a", 0.0068, 0, 0.1641], ["C", "2a", 0.105, 0.6019, 0.7161], ["C", "2a", 0.1078, 0.0474, 0.318], ["C", "2a", 0.1199, 0.9046, 0.4502], ["C", "2a", 0.1269, 0.3305, 0.5641], ["C", "2a", 0.1545, 0.5778, 0.7925], ["C", "2a", 0.1629, 0.0792, 0.4012], ["C", "2a", 0.2178, 0.9444, 0.1976], ["C", "2a", 0.2651, 0.0657, 0.8563], ["C", "2a", 0.2685, 0.9683, 0.2741], ["C", "2a", 0.2877, 0.078, 0.78], ["C", "2a", 0.3358, 0.434, 0.2012], ["C", "2a", 0.3574, 0.424, 0.125], ["C", "2a", 0.4426, 0.9896, 0.9023], ["C", "2a", 0.4855, 0.01, 0.7516], ["H", "2a", 0.0262, 0.4852, 0.8874], ["H", "2a", 0.0707, 0.1847, 0.417], ["H", "2a", 0.1318, 0.1082, 0.8763], ["H", "2a", 0.1439, 0.9429, 0.503], ["H", "2a", 0.171, 0.1315, 0.7482], ["H", "2a", 0.2027, 0.3902, 0.221], ["H", "2a", 0.2147, 0.6548, 0.6874], ["H", "2a", 0.2395, 0.3741, 0.0927], ["H", "2a", 0.2549, 0.7023, 0.3904], ["H", "2a", 0.271, 0.6551, 0.4698], ["H", "2a", 0.2975, 0.6142, 0.8147], ["H", "2a", 0.3233, 0.1159, 0.4097], ["H", "2a", 0.3265, 0.8906, 0.1686], ["H", "2a", 0.3949, 0.0543, 0.6539], ["H", "2a", 0.4113, 0.9309, 0.2961], ["H", "2a", 0.4281, 0.7934, 0.4414], ["O", "2a", 0.1545, 0.1744, 0.5971], ["O", "2a", 0.2244, 0.9993, 0.0032], ["O", "2a", 0.2825, 0.434, 0.5411], ["O", "2a", 0.4196, 0.4418, 0.9748], ["O", "2a", 0.4867, 0.5151, 0.3234], ["N", "2a", 0.2852, 0.748, 0.4366], ["N", "2a", 0.4137, 0.9765, 0.9826]]}}, "values": {"formation_energy_eV_per_atom": -0.253, "energy_above_hull_meV_per_atom": 249, "cohesive_energy_eV_per_atom": 4.91, "band_gap_eV": 2.83, "gap_is_direct": false, "least_direct_gap_eV": 2.86, "density_g_per_cm3": 1.48, "volume_Å3_per_atom": 9.0, "magnetic_order": "none", "covalent_groups_of_non_metals_per_formula_unit": {"C9H11NO2": 1, "C6H5NO3": 1}, "dimensions_of_bonding": 0, "is_polar": true, "nearest_neighbours_Å": {"H–O": 0.99, "H–N": 1.03, "C–H": 1.08, "O–N": 1.23, "C–O": 1.25, "C–C": 1.38}, "neighbours": {"C1, C2, C6, C8, C9, C10, C11, C12 and C13": "1 H at 1.08 to 1.09 Å and 2 C at 1.38 to 1.40 Å (C–C–C 119 to 121°)", "C3": "3 C (2 at 1.40 and 1 at 1.50 Å)", "C4": "1 H at 1.09 Å, 1 N at 1.49 Å and 2 C at 1.53 and 1.54 Å", "C5": "2 O at 1.25 and 1.26 Å (126° apart) and 1 C at 1.53 Å", "C7": "2 H at 1.09 Å (107° apart) and 2 C at 1.50 and 1.54 Å (C–C–C 114°)", "C14": "2 C at 1.39 Å and 1 N at 1.45 Å", "C15": "1 O at 1.35 Å and 2 C at 1.40 Å", "H1, H2, H3, H4, H5, H6, H7, H8, H11, H12, H13 and H15": "1 C at 1.08 to 1.09 Å", "H9": "1 N at 1.03 Å, facing 1 O at 2.09 Å (N–H···O 129°)", "H10": "1 N at 1.04 Å, facing 1 O at 1.79 Å (N–H···O 172°)", "H14": "1 O at 0.99 Å, facing 1 O at 1.65 Å (O–H···O 178°)", "H16": "1 N at 1.05 Å, facing 1 O at 1.74 Å (N–H···O 171°)", "O1 and O3": "1 C at 1.25 to 1.26 Å", "O2 and O4": "1 N at 1.23 Å", "O5": "1 H at 0.99 Å and 1 C at 1.35 Å", "N1": "3 H (1 at 1.03, 1 at 1.04 and 1 at 1.05 Å) and 1 C at 1.49 Å", "N2": "2 O at 1.23 Å (123° apart) and 1 C at 1.45 Å"}, "lowest_mixture_of_other_formulas": [{"formula": "C", "share_of_atoms": 0.395}, {"formula": "NH3·H2O", "space_group": "Pbca", "share_of_atoms": 0.368, "formation_energy_eV_per_atom": -0.675}, {"formula": "H2O", "space_group": "R-3", "share_of_atoms": 0.237, "formation_energy_eV_per_atom": -1.067, "structure_is_from": "the Materials Project"}], "energy_above_that_mixture_meV_per_atom": 249}, "measured": ["Measured at 295 K: a = 5.833 Å, b = 7.010 Å, c = 17.875 Å and β = 94.59° (Rodrigues et al., Acta Crystallographica C, 2006; COD 2015692). The relaxed volume is 6.1% smaller. In the measured cell, the relaxed fractional coordinates put every atom but H within 0.14 Å of its measured place, and every H within 0.29 Å. A measured place of H is often rough, above all where it was found with X-rays, which hardly see H and put it too near the atom that it is bonded to."], "notes_on_the_results": {"notes": ["DFT reaches this structure both by itself and after a learned potential has taken the relaxation's first steps. No distortion of lower symmetry was looked for, except any that an order of spins or orbitals brings, so the crystal may be unstable against one.", "Its volume ends 6% smaller than in the measured structure from which it began. The calculation leaves out thermal and zero-point expansion.", "The strongest bonds, judged by their lengths, form separate C₉H₁₁O₂N and C₆H₅O₃N groups, and the shortest contact between those is H–O at 1.65 Å. Between atoms other than H it is O–O at 2.65 Å.", "No moments survive from a start with parallel spins.", "The band gap is indirect, from the zone-boundary point k = (0.5, 0, −0.5) to a point near k = (0.04, 0.23, 0.08). The least direct gap lies at the zone-boundary point k = (0.5, 0, −0.5). Here k is in the reciprocal axes of the conventional cell."]}, "run_times": {"relaxation_and_ground_state": ["The learned potential PET-MAD, first guess at the structure, which DFT may not use (76 atoms): 85 s on 4 vCPUs (AMD EPYC).", "r²SCAN+rVV10 single point, 2 runs (76 atoms, 12 k-points, spin-polarised): 22 to 23 s each on 16 vCPUs.", "r²SCAN+rVV10 relaxation, 5 runs (76 atoms): from 17 s (16 k-points, 2 steps) to 43 s (12 k-points, 10 steps) on 16 vCPUs, summing to 2.7 min.", "r²SCAN+rVV10 single point with band energies, 2 runs (76 atoms, 16 k-points): 19 s (bands at 15 k-points) and 28 s (bands at 44 k-points) on 16 vCPUs (AMD EPYC).", "Together these used 73 vCPU-minutes."]}}